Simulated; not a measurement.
{"formula": "Sc2Rh2Zn", "space_group": "C2/c", "property": "optical response and colour of a metal", "method": {"name": "r²SCAN", "program": "dft", "known_error": "In our tests on 21 metals, its reflectance near 633 nm missed the measured one by 4 percentage points in the median, but by 19 to 28 in copper, TiN and AuAl₂, and in an earlier test by 38 in VN."}, "notes": ["The spectrum is that of independent particles, without local fields or spin–orbit coupling. The free electrons' damping isn't calculated, but taken as 0.1 eV. The transitions between bands are smeared by 0.1 eV, and their lifetimes, which would smooth peaks and dips, are left out.", "A reflectance is a flat surface's at normal incidence, and the colour is that of its mirror reflection in daylight. They and ε are means over polarisations. The film is free-standing and has that mean ε, and the sunlight is AM1.5G. The sphere is far smaller than the wavelength, and a value for a range is a mean over photon energy.", "The lowest plasmon is taken as the first energy at which ε₁ rises through zero with an ε₂ under 2, or under 5 if that zero is sharp. The strongest peak of energy loss can lie far higher. Over 8 eV ε₁ often grazes zero, so the plasmon can be many eV wide, and another zero could have counted. Its energy hasn't been tested against measurement."], "structure": {"cell": {"a": 9.84, "b": 5.023, "c": 7.427, "beta": 109.29}, "sites": [["Sc", "8f", 0.148, 0.1549, 0.1514], ["Rh", "8f", 0.1301, 0.3487, 0.5097], ["Zn", "4e", 0, 0.6808, 0.25]], "relaxed_in": "r²SCAN", "starting_structure": "a guess, made by putting other elements into a known structure and scaling its cell"}, "values": {"unscreened_plasma_energy_of_free_electrons_eV": 3.15, "least_unscreened_plasma_energy_over_polarisations_eV": 2.62, "polarisation_of_plasmon_and_onset": "in the direction in which the crystal conducts best", "lowest_plasmon_eV": 11.76, "interband_onset_eV": null, "reflectance_percent": {"450 nm": 52, "550 nm": 50, "633 nm": 51, "650 nm": 51}, "permittivity_at_633_nm": {"ε1": 4.0, "ε2": 20}, "interband_ε2": {"0.5 eV": 58, "0.75 eV": 41, "1 eV": 32, "1.25 eV": 26, "1.5 eV": 21, "2 eV": 19, "3 eV": 18, "5 eV": 8.2}, "colour_CIELAB": {"L*": 76, "a*": 1, "b*": -1, "C*": 2}, "sunlight_absorbed_by_an_opaque_piece_percent": 45, "daylight_through_a_10_nm_film_percent": 23, "width_of_hyperbolic_range_eV": 0.0, "absorption_of_a_small_sphere_in_water_um2_per_um3": {"400 to 700 nm": 12, "700 to 1350 nm": 5.6}, "mean_interband_ε2_from_800_to_2500_nm": 33}, "ground_state": {"method": "r²SCAN", "program": "dft", "energy_above_hull_meV_per_atom": 137, "magnetic_order": "none"}, "notes_on_the_results": {"notes": ["The free electrons' plasma energy is 3.15 eV (3.5 nearly perpendicular to the ab plane, 3.2 along b and 2.6 at 9° from a). The plasmon is given for light polarised in the direction in which the crystal conducts best. That polarisation's ε₁ first rises through zero at 1.53 eV, but with an ε₂ of 20 that is too damped to count as a plasmon. The lowest zero that is sharp, or has little loss, is the plasmon at 11.76 eV.", "For light polarised in the direction in which the crystal conducts best, the ε₂ of the transitions between bands is already over 1 at 0.3 eV, the lowest energy that is looked at, so no onset is given. A clear window, in which it stays under 1 just above the plasmon, is looked for only where the plasmon lies under 5 eV.", "At 633 nm, depending on the polarisation, the reflectance runs from 47 to 54%, a contrast of 6 points by the unrounded values.", "The absorption of a small sphere of it in water has no strong, clear peak between 0.5 and 5 eV, but rises to 64 μm² per μm³ by 5 eV. The sphere's plasmon needs ε₁ near −3.5 and a small ε₂.", "From 2.05 eV to 3.24 eV, ε₁ is negative for one polarisation and positive for another, and that is the widest of several such stretches. But to count as hyperbolic it has to be larger in size than ε₂ in both, and no such range is 0.05 eV wide. Within that stretch it comes nearest at 2.90 eV, where ε is −2.7 + 18i at 7° from c and 3.2 + 21i along b."]}, "run_times": {"this_property": ["r²SCAN single point with independent-particle optics (10 atoms, 405 k-points, 161 bands, k·p interpolation between the k-points): 65 s on 16 vCPUs (AMD EPYC)."]}}